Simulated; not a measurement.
{"formula": "InGaSe2", "space_group": "I4/mcm", "property": "Seebeck coefficient against doping and temperature", "of": {"carriers": "electrons"}, "method": {"name": "Boltzmann equation at a constant relaxation time, on HSE06's bands with spin–orbit coupling, as our own script fitted them to its levels and r²SCAN's", "program": "The DFT code and BoltzTraP2 26.3.1", "known_error": "In our tests on five undoped semimetals at 300 K, it had the wrong sign in two, and missed the measured coefficients by 8 to 79 μV/K, while it gave another, Fe₂VAl, a false gap of about 1 eV. In later tests with the DFT code on ScAs and WSi₂, whose bands overlap by over 1 eV, it had the right signs, and missed their small coefficients by up to 7 μV/K. In our tests on 16 doped crystals with gaps under 1 eV in r²SCAN, it missed 66 measured coefficients by 20 μV/K in the median, and nine in ten by under 70."}, "notes": ["BoltzTraP2 interpolated the bands from 141 k-points that symmetry leaves distinct, and misses further points near the edges by about 1 meV.", "Each mass is that of one parabolic band with as many electrons and the same conductivity or Seebeck coefficient. Those are of the electrons alone, and count the undoped crystal's own among them.", "The values without an axis are for grains of all orientations side by side.", "While one sign of carrier conducts, the coefficient depends on how the relaxation time changes with energy, and not on its length. The second set of values has scattering in proportion to the density of states, which in doped crystals missed measurements by more, nearly always falling short, and sometimes had the wrong sign.", "Doping only moves the Fermi level in the static crystal's bands, which is crude at 10²¹ per cm³. Phonon drag and polarons are left out, and whether the crystal can be so doped or so heated isn't calculated.", "The remaining notes are on the crystal's structure and ground state.", "A real form can lie above another if it is made at high pressure or temperature. DFT can also misrank two forms, as r²SCAN puts rutile above anatase, and hcp Co above bcc."], "caution": "Some of these results are doubtful; see the notes after them.", "structure": {"cell": {"a": 8.016, "c": 6.296}, "sites": [["In", "4a", 0, 0, 0.25], ["Ga", "4b", 0, 0.5, 0.25], ["Se", "8h", 0.1632, 0.6632, 0]], "relaxed_in": "r²SCAN+rVV10", "starting_structure": "a calculated one from the Materials Project"}, "values": {"net_doping_per_cm3": [1e+18, 1e+19, 1e+20, 1e+21], "seebeck_coefficient_microvolt_per_K": {"300 K": [-55, -156, -53, null], "600 K": [8, -75, -102, null], "900 K": [0, -35, -129, null]}, "seebeck_coefficient_with_scattering_by_density_of_states_microvolt_per_K": {"300 K": [-181, -123, -28, null], "600 K": [-110, -123, -61, null], "900 K": [-93, -101, -88, null]}, "seebeck_coefficient_by_axis_microvolt_per_K": {"a": {"300 K": [54, -137, -48, null], "600 K": [117, 23, -92, null], "900 K": [109, 75, -103, null]}, "c": {"300 K": [-268, -175, -57, null], "600 K": [-217, -209, -109, null], "900 K": [-207, -206, -149, null]}}, "conductivity_over_relaxation_time_1e18_per_ohm_m_s": {"300 K": [0.28, 0.93, 8.3, null], "600 K": [1.6, 1.8, 8.4, null], "900 K": [3.7, 3.8, 8.8, null]}, "conductivity_over_relaxation_time_by_axis_1e18_per_ohm_m_s": {"a": {"300 K": [0.27, 0.71, 5.4, null], "600 K": [1.6, 1.5, 5.4, null], "900 K": [3.6, 3.5, 5.6, null]}, "c": {"300 K": [0.28, 1.4, 14, null], "600 K": [1.6, 2.3, 14, null], "900 K": [3.8, 4.5, 15, null]}}, "undoped_seebeck_coefficient_microvolt_per_K": {"300 K": 30, "600 K": 19, "900 K": 4}, "undoped_seebeck_coefficient_with_scattering_by_density_of_states_microvolt_per_K": {"300 K": -154, "600 K": -106, "900 K": -91}, "undoped_seebeck_coefficient_by_axis_microvolt_per_K": {"a": {"300 K": 142, "600 K": 127, "900 K": 113}, "c": {"300 K": -264, "600 K": -217, "900 K": -207}}, "undoped_conductivity_over_relaxation_time_1e18_per_ohm_m_s": {"300 K": 0.26, "600 K": 1.6, "900 K": 3.7}, "undoped_conductivity_over_relaxation_time_by_axis_1e18_per_ohm_m_s": {"a": {"300 K": 0.28, "600 K": 1.6, "900 K": 3.7}, "c": {"300 K": 0.22, "600 K": 1.5, "900 K": 3.8}}, "undoped_carriers_of_each_sign_per_cm3": {"300 K": 1.5e+18, "600 K": 1e+19, "900 K": 2.5e+19}, "fermi_level_above_the_conduction_band_bottom_eV": {"300 K": [-0.03, 0.03, 0.21, null], "600 K": [-0.01, 0.02, 0.2, null], "900 K": [0.01, 0.03, 0.18, null]}, "conductivity_mass_in_electron_masses": {"300 K": [0.31, 0.31, 0.34, null], "600 K": [0.32, 0.33, 0.34, null], "900 K": [0.33, 0.33, 0.34, null]}, "seebeck_mass_in_electron_masses": {"300 K": [0.34, 0.33, 0.39, null], "600 K": [0.35, 0.35, 0.4, null], "900 K": [0.38, 0.39, 0.42, null]}, "highest_power_factor_over_relaxation_time_1e10_W_per_m_K2_s": {"300 K": 2.6, "600 K": 9.6, "900 K": 19}, "doping_at_that_power_factor_per_cm3": {"300 K": 3e+20, "600 K": 3e+20, "900 K": 3e+20}, "seebeck_coefficient_at_that_power_factor_microvolt_per_K": {"300 K": -34, "600 K": -65, "900 K": -88}, "with_a_coefficient_of_at_least_100_microvolt_per_K": {"highest_power_factor_over_relaxation_time_1e10_W_per_m_K2_s": {"300 K": 2.5, "600 K": 8.6, "900 K": 19}, "doping_at_that_power_factor_per_cm3": {"300 K": 2e+19, "600 K": 1e+20, "900 K": 2e+20}, "seebeck_coefficient_at_that_power_factor_microvolt_per_K": {"300 K": -110, "600 K": -102, "900 K": -100}}, "gap_of_these_bands_eV": 0.1}, "ground_state": {"method": "r²SCAN+rVV10", "program": "dft", "energy_above_hull_meV_per_atom": 86, "magnetic_order": "none"}, "notes_on_the_results": {"notes": ["The bands are r²SCAN's, corrected by a fit to HSE06's own levels at 48 k-points. Near the edges the fit misses a point that is left out of it by about 15 meV, on average.", "The bands have a gap of 0.10 eV, against an overlap of 0.06 eV in r²SCAN with spin–orbit coupling. A narrow gap or an overlap can change much with the method, and these results with it.", "Within 0.3 eV of their bottom, the conduction bands have minima at the zone-boundary point k = (1, 0, 0) (one valley). Here k is in the reciprocal axes of the conventional cell. Valleys with a barrier of under 15 meV between them count as one.", "If the real crystal has a gap, even HSE06 may leave it too narrow or closed, since the structure was relaxed without one, which can move the bonds that set it.", "The undoped crystal's own electrons and holes change the coefficient by 10 μV/K or more up to 10¹⁹ per cm³ at 300 K, up to 10¹⁹ at 600 K and up to 10²⁰ at 900 K, and the second set's often at heavier doping and lower temperature too. Those values, of which some even have their sign reversed, hang on the gap, and on giving electrons and holes the same relaxation time.", "The undoped values hang on the gap, and the coefficient above all on the assumption that electrons and holes have the same relaxation time. At 300, 600 and 900 K the two sets disagree even in its sign, so the bands alone don't settle it.", "A null Seebeck coefficient at one doping is where the Fermi level would lie over 0.5 eV beyond the gap, which wasn't calculated.", "The highest power factor is sought among the dopings of 10¹⁷ to 10²¹ per cm³ that give the coefficient the carriers' own sign, and leave the Fermi level within 0.5 eV of the gap. At 300, 600 and 900 K its coefficient is under 100 μV/K in size, so the carriers' own conduction of heat would leave a poor thermoelectric.", "The remaining notes are on the crystal's structure and ground state.", "Another structure of this formula, one from the Materials Project in space group I4/mcm too but with its atoms arranged differently, lies 47 meV per atom below the crystal.", "The ground state's bands, in r²SCAN+rVV10, touch or overlap only slightly, and that functional can close a real gap."]}, "run_times": {"this_property": ["r²SCAN single point, 3 runs (8 atoms): from 6 s (45 k-points) to 16 s (8×8×8 k-mesh) on 4 vCPUs (AMD EPYC), summing to 32 s.", "r²SCAN single point with band energies, 2 runs (8 atoms, 256 k-points): 11 s (bands at 146 k-points) and 13 s (bands at 350 k-points) on 16 vCPUs (AMD EPYC).", "r²SCAN single point with band energies, 2 runs (8 atoms, 256 k-points): 12 s (bands at 18 k-points) and 13 s (bands at 13 k-points) on 4 vCPUs (AMD EPYC).", "r²SCAN+SOC single point with band energies, 4 runs (8 atoms, 256 k-points): from 16 s (bands at 6 k-points) to 36 s (bands at 91 k-points) on 16 vCPUs (AMD EPYC), summing to 93 s.", "Gaussian-process model of a hybrid's correction to the bands, 4 runs: 1 s each on 4 vCPUs (AMD EPYC), summing to 4 s.", "HSE06+SOC single point with band energies, 3 runs (8 atoms, 3×3×3 k-mesh, light settings): from 1.7 min (bands at 12 k-points) to 2.1 min (bands at 18 k-points) on 16 vCPUs (AMD EPYC), summing to 5.6 min.", "BoltzTraP2, band interpolation and Boltzmann transport (8 atoms, 3 bands, 141 irreducible k-points): 3 s on 4 vCPUs (AMD EPYC).", "BoltzTraP2, band interpolation and search for valleys (8 atoms, 3 bands, 141 irreducible k-points): 2 s on 4 vCPUs (AMD EPYC).", "Together these used 2.1 vCPU-hours."]}}